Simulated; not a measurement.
{"formula": "Ba2V4Te3O18", "space_group": "C2/c", "property": "formation and cohesive energy", "units": {"formation energy": "eV per atom", "cohesive energy": "eV per atom"}, "notes": ["The measured volume is a single paper's, mostly at room temperature, and other papers' can differ from it by 1 or 2%.", "These energies are for 0 K, without zero-point motion, and without spin–orbit coupling unless their method names it.", "The starting structure is a measured one from the Crystallography Open Database, with 54 atoms in the primitive cell.", "The ground states with a U are in PBE+U (U = 2.4 eV on V).", "A method without structure_from relaxed the crystal itself. Its time sums all of its runs on this crystal, with any search of magnetic orders. A method with structure_from starts from that ground state, whose runs its time leaves out, and so does one with relaxed_again_from, which then relaxes the crystal by its own method. Runs on elements and free atoms, which many crystals share, are mostly left out too. Machines differ, so like runs' times can differ severalfold. K-points are counted before symmetry."], "caution": "Some of these results are doubtful; see the notes after them.", "calculated": {"the local density approximation": [{"method": "LDA", "program": "our DFT code", "notes": ["Its PAW files were made for PBE, and in tests two programs' LDA formation energies typically differed by 0.01 eV per atom, and by 0.02 in oxides."], "values": {"formation energy": -2.371}, "volume_above_measured_percent": -6.9, "vCPU_hours": 1.0, "longest_run": "Our DFT code, LDA relaxation (54 atoms, 15 k-points, 12 steps): 64 s on 16 vCPUs (Intel Xeon)"}], "GGAs": [{"method": "BLYP", "program": "our DFT code", "caution": "Some of these results are doubtful; see the notes after them.", "values": {"formation energy": -2.19}, "volume_above_measured_percent": 17.0, "vCPU_hours": 1.3, "longest_run": "Our DFT code, BLYP relaxation (54 atoms, 10 k-points, 12 steps): 70 s on 16 vCPUs (Intel Xeon)"}, {"method": "PBE", "program": "VASP 6.6.1", "caution": "Some of these results are doubtful; see the notes after them.", "values": {"formation energy": -2.103}, "volume_above_measured_percent": 7.9}, {"method": "PBE", "program": "our DFT code", "caution": "Some of these results are doubtful; see the notes after them.", "values": {"formation energy": -2.097}, "volume_above_measured_percent": 8.4, "vCPU_hours": 1.1, "longest_run": "Our DFT code, PBE single point (54 atoms, 60 k-points): 48 s on 16 vCPUs (Intel Xeon)"}, {"method": "PBEsol", "program": "our DFT code", "values": {"formation energy": -2.145}, "volume_above_measured_percent": -0.9, "vCPU_hours": 0.93, "longest_run": "Our DFT code, PBEsol relaxation (54 atoms, 10 k-points, 11 steps): 34 s on 16 vCPUs (Intel Xeon)"}, {"method": "PBEsol", "program": "VASP 6.6.1", "values": {"formation energy": -2.156}, "volume_above_measured_percent": -1.0}, {"method": "revPBE", "program": "our DFT code", "caution": "Some of these results are doubtful; see the notes after them.", "values": {"formation energy": -1.982}, "volume_above_measured_percent": 17.4, "vCPU_hours": 1.2, "longest_run": "Our DFT code, revPBE single point with band energies (54 atoms, 15 k-points, bands at 37 k-points): 57 s on 16 vCPUs (Intel Xeon)"}, {"method": "RPBE", "program": "our DFT code", "caution": "Some of these results are doubtful; see the notes after them.", "values": {"formation energy": -1.982}, "volume_above_measured_percent": 19.9, "vCPU_hours": 1.6, "longest_run": "Our DFT code, RPBE relaxation (54 atoms, 15 k-points, 16 steps): 1.9 min on 16 vCPUs (AMD EPYC)"}], "GGAs with dispersion forces": [{"method": "BEEF-vdW", "program": "VASP 6.6.1", "caution": "Some of these results are doubtful; see the notes after them.", "values": {"formation energy": -2.126}, "volume_above_measured_percent": 10.0}, {"method": "optB86b-vdW", "program": "VASP 6.6.1", "values": {"formation energy": -2.238}, "volume_above_measured_percent": -1.1}, {"method": "optB88-vdW", "program": "VASP 6.6.1", "values": {"formation energy": -2.305}, "volume_above_measured_percent": 0.1}, {"method": "PBE+D3", "program": "our DFT code", "values": {"formation energy": -2.106}, "volume_above_measured_percent": 0.3, "vCPU_hours": 1.1, "longest_run": "Our DFT code, PBE+D3 single point with band energies (54 atoms, 15 k-points, bands at 36 k-points): 52 s on 16 vCPUs (AMD EPYC)"}, {"method": "rev-vdW-DF2", "program": "VASP 6.6.1", "values": {"formation energy": -2.226}, "volume_above_measured_percent": -0.3}, {"method": "revPBE+D3", "program": "our DFT code", "values": {"formation energy": -1.993}, "volume_above_measured_percent": -0.3, "vCPU_hours": 1.0, "longest_run": "Our DFT code, revPBE+D3 single point with band energies (54 atoms, 15 k-points, bands at 38 k-points): 64 s on 16 vCPUs (Intel Xeon)"}, {"method": "rVV10", "program": "VASP 6.6.1", "values": {"formation energy": -2.254}, "volume_above_measured_percent": 1.5}, {"method": "vdW-DF-cx", "program": "VASP 6.6.1", "values": {"formation energy": -2.181}, "volume_above_measured_percent": -2.0}, {"method": "vdW-DF2", "program": "VASP 6.6.1", "values": {"formation energy": -2.353}, "volume_above_measured_percent": 9.4}, {"method": "vdW-DF3-opt2", "program": "VASP 6.6.1", "values": {"formation energy": -2.257}, "volume_above_measured_percent": -1.4}], "meta-GGAs": [{"method": "LAK", "program": "VASP 6.6.1", "values": {"formation energy": -2.314}, "volume_above_measured_percent": 3.3, "notes_on_the_results": {"notes": ["Its formation energy is from bcc Ba (space group Im-3m), bcc V (space group Im-3m, antiferromagnetic in LAK, unlike the real metal), trigonal Te (space group P3_121) and O₂ molecules."]}}, {"method": "MS2", "program": "VASP 6.6.1", "values": {"formation energy": -2.168}, "volume_above_measured_percent": 1.0}, {"method": "revTPSS", "program": "VASP 6.6.1", "notes": ["In our tests this functional took one or more elements, which it isn't run on, to energies that seem too low by over 0.1 eV per atom. A compound could do the same."], "values": {"formation energy": -2.083}, "volume_above_measured_percent": 2.2}, {"method": "r²SCAN", "program": "our DFT code", "values": {"formation energy": -2.259, "cohesive energy": 5.25}, "volume_above_measured_percent": 1.4, "vCPU_hours": 0.88, "longest_run": "Our DFT code, r²SCAN single point (54 atoms, 60 k-points): 33 s on 16 vCPUs (Intel Xeon)"}, {"method": "r²SCAN", "program": "VASP 6.6.1", "values": {"formation energy": -2.275, "cohesive energy": 5.24}, "volume_above_measured_percent": 1.3}, {"method": "r²SCAN+D3", "program": "our DFT code", "values": {"formation energy": -2.269}, "volume_above_measured_percent": -1.4, "vCPU_hours": 1.2, "longest_run": "Our DFT code, r²SCAN+D3 single point (54 atoms, 60 k-points): 57 s on 16 vCPUs (AMD EPYC)"}, {"method": "r²SCAN+D4", "program": "our DFT code", "values": {"formation energy": -2.296}, "volume_above_measured_percent": -0.9, "vCPU_hours": 1.1, "longest_run": "Our DFT code, r²SCAN+D4 single point (54 atoms, 60 k-points): 86 s on 16 vCPUs (AMD EPYC)"}, {"method": "r²SCAN+rVV10", "program": "our DFT code", "values": {"formation energy": -2.301, "cohesive energy": 5.37}, "volume_above_measured_percent": -2.2, "vCPU_hours": 1.2, "longest_run": "Our DFT code, r²SCAN+rVV10 single point (54 atoms, 60 k-points): 45 s on 16 vCPUs (Intel Xeon)"}, {"method": "SCAN", "program": "VASP 6.6.1", "values": {"formation energy": -2.294}, "volume_above_measured_percent": -0.1, "notes_on_the_results": {"notes": ["Its formation energy is from bcc Ba (space group Im-3m), bcc V (space group Im-3m, ferromagnetic in SCAN, unlike the real metal), trigonal Te (space group P3_121) and O₂ molecules."]}}, {"method": "r²SCAN+rVV10, corrected for spin–orbit coupling", "program": "our DFT code", "structure_from": "r²SCAN+rVV10", "spin_orbit_shift_from": {"formation energy": "r²SCAN+rVV10+SOC in our DFT code"}, "values": {"formation energy": -2.294}, "vCPU_hours": 0.22, "longest_run": "Our DFT code, r²SCAN+rVV10+SOC single point with band energies (54 atoms, 10 k-points, bands at 11 k-points): 49 s on 16 vCPUs (AMD EPYC)"}, {"method": "r²SCAN, corrected for spin–orbit coupling", "program": "our DFT code", "structure_from": "r²SCAN", "spin_orbit_shift_from": {"formation energy": "r²SCAN+SOC in our DFT code"}, "values": {"formation energy": -2.252}, "vCPU_hours": 0.31, "longest_run": "Our DFT code, r²SCAN+SOC single point with band energies (54 atoms, 10 k-points, bands at 10 k-points): 69 s on 16 vCPUs (Intel Xeon)"}], "functionals with a Hubbard U": [{"method": "PBE+U", "program": "our DFT code", "is_fitted_to_such_measurements": true, "notes": ["The reference energies of O₂, F₂, Cl₂ and each metal with a U, and most values of U, were fitted to measured formation enthalpies, which may have included this crystal's."], "values": {"formation energy": -2.266}, "volume_above_measured_percent": 6.9, "vCPU_hours": 1.4, "longest_run": "Our DFT code, PBE+U relaxation (54 atoms, 15 k-points, 13 steps): 52 s on 16 vCPUs (Intel Xeon)"}], "hybrid functionals": [{"method": "B3LYP", "program": "our DFT code", "caution": "Some of these results are doubtful; see the notes after them.", "values": {}, "volume_above_measured_percent": 11.5, "vCPU_hours": 4.2, "longest_run": "Our DFT code, B3LYP relaxation (54 atoms, 9 k-points, 14 steps): 4.2 min on 32 vCPUs (AMD EPYC)"}, {"method": "HSE06", "program": "our DFT code", "values": {"formation energy": -2.128}, "volume_above_measured_percent": 4.0, "vCPU_hours": 4.5, "longest_run": "Our DFT code, HSE06 relaxation (54 atoms, 9 k-points, 11 steps): 5.0 min on 32 vCPUs (Intel Xeon)", "notes_on_the_results": {"notes": ["Its formation energy is from bcc Ba (space group Im-3m), bcc V (space group Im-3m, ferromagnetic in the lowest state that our search found in HSE06, unlike the real metal; the moments lower it by about 35 meV per atom), trigonal Te (space group P3_121) and O₂ molecules."]}}, {"method": "HSE06+D3", "program": "our DFT code", "values": {"formation energy": -2.121}, "volume_above_measured_percent": -3.5, "vCPU_hours": 4.3, "longest_run": "Our DFT code, HSE06+D3 relaxation (54 atoms, 9 k-points, 9 steps): 4.5 min on 32 vCPUs (AMD EPYC)", "notes_on_the_results": {"notes": ["Its formation energy is from bcc Ba (space group Im-3m), bcc V (space group Im-3m, ferromagnetic in the lowest state that our search found in HSE06+D3, unlike the real metal; the moments lower it by about 35 meV per atom), trigonal Te (space group P3_121) and O₂ molecules."]}}, {"method": "HSEsol", "program": "our DFT code", "values": {"formation energy": -2.184}, "volume_above_measured_percent": -1.6, "vCPU_hours": 12, "longest_run": "Our DFT code, HSEsol relaxation (54 atoms, 9 k-points, 8 steps): 16 min on 32 vCPUs (AMD EPYC)", "notes_on_the_results": {"notes": ["Its formation energy is from bcc Ba (space group Im-3m), bcc V (space group Im-3m, ferromagnetic in the lowest state that our search found in HSEsol, unlike the real metal), trigonal Te (space group P3_121) and O₂ molecules."]}}, {"method": "PBE0", "program": "our DFT code", "values": {}, "volume_above_measured_percent": 3.8, "vCPU_hours": 3.4, "longest_run": "Our DFT code, PBE0 relaxation (54 atoms, 9 k-points, 11 steps): 2.5 min on 32 vCPUs (AMD EPYC)"}, {"method": "r²SCAN0", "program": "our DFT code", "values": {}, "volume_above_measured_percent": 0.4, "vCPU_hours": 3.7, "longest_run": "Our DFT code, r²SCAN0 relaxation (54 atoms, 9 k-points, 9 steps): 3.6 min on 32 vCPUs (AMD EPYC)"}, {"method": "r²SCANh", "program": "our DFT code", "values": {}, "volume_above_measured_percent": 1.0, "vCPU_hours": 2.2, "longest_run": "Our DFT code, r²SCANh relaxation (54 atoms, 9 k-points, 8 steps): 92 s on 32 vCPUs (AMD EPYC)"}, {"method": "HSE06, corrected for spin–orbit coupling", "program": "our DFT code", "structure_from": "HSE06", "spin_orbit_shift_from": {"formation energy": "r²SCAN+SOC in our DFT code"}, "values": {"formation energy": -2.122}, "vCPU_hours": 2.6, "longest_run": "Our DFT code, HSE06+SOC single point with band energies (54 atoms, 9 k-points, bands at 3 k-points): 16 min on 8 vCPUs (AMD EPYC)", "notes_on_the_results": {"notes": ["Its formation energy is from bcc Ba (space group Im-3m), bcc V (space group Im-3m, ferromagnetic in the lowest state that our search found in HSE06, unlike the real metal; the moments lower it by about 35 meV per atom), trigonal Te (space group P3_121) and O₂ molecules."]}}]}, "without_a_value": [{"methods": ["AM05 in VASP"], "why": "It ran, and gave no value of this that we count. Its report says: Elemental O couldn't be calculated in AM05, so there is no formation energy."}, {"methods": ["r²SCAN in ABINIT"]}, {"methods": ["r²SCAN-L in VASP"], "why": "Our set-up doesn't run it."}, {"methods": ["OFR2 in VASP"], "why": "Our set-up doesn't run it."}], "notes_on_the_results": {"notes_on_several_methods": [{"methods": ["BLYP", "PBE", "revPBE", "RPBE", "BEEF-vdW", "B3LYP"], "note": "Its relaxation moved far from the starting structure, so its bonding may differ from the real crystal's."}]}}